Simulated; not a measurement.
{"step": "SiH3* → SiH2* + H*", "face": "CsCl-type RuSi(110)", "about": "Part of a network of reactions for the thermal atomic layer deposition of RuSi on itself. The slab was cut from the crystal at rev-vdW-DF2's lattice (a = 2.931 Å), and is 6.3 Å thick, with its lowest 50% of atoms held and Ru and Si outermost. In rev-vdW-DF2 it had the lowest surface energy of 8 endings of 5 low-index faces that aren't polar, each in its smallest cell, at chemical potentials midway between those of the film's equilibria with its two neighbouring solids. In rev-vdW-DF2's tests of this slab with Cl, CO and an adatom, a finer k-mesh than the energies' moved an energy of adsorption by up to 0.03 eV (1.5%), a wider cell (where the site was the same) by 0.02 eV (1.1%), and more held layers by 0.04 eV (2.2%), where the percentages are of those energies' mean size. The film is taken to be this form of the crystal, though it may grow in another, or be amorphous.", "method": "Plane-wave PAW DFT in our DFT code. rev-vdW-DF2 made the structures and vibrations, from starts that learned potentials proposed, and r²SCAN+rVV10, optB88-vdW and RPBE are single points on those structures. optB88-vdW is close kin to rev-vdW-DF2, so their agreement shows little, and RPBE has no dispersion, so it binds large fragments too weakly. A star marks what is adsorbed. Each fragment is alone in its cell on a clean face, where a film that grows is crowded and rough. Energies are electronic, with no zero-point energy unless they say so. The slab is Ru32Si32, with its lowest 32 atoms held, in a cell of 0.97 nm² by 22.5 Å, with a dipole correction. Its k-mesh is 2×2 shifted for structures and 3×3 for energies, which are extrapolated from a Gaussian smearing of 0.2 eV. Each energy had a search for lower electronic states. rev-vdW-DF2's also tested for a magnet, and the other methods have spin only where it found one. Wavenumbers are with the slab held still, so by the reduced mass the stretch of a bond to one of its atoms is too low, by up to about half where that atom is much the lighter. Reactants and products are each at their lowest found, and apart, from runs that aren't among those timed here. Atoms count as bonded within 1.22 times the sum of their covalent radii plus 0.1 Å, and hollows of different stacking aren't told apart.", "search": "The learned potential PET-MAD began 18 scans and 40 guesses with the bonds half made, and refined the lowest, which it also tried at 24 other places. Another learned potential climbed from 32 copies of the lowest tops. DFT tried 2 of the lowest paths, and a lower one may exist. Moves between sites and conformers are taken to be faster than the step. One calculator jumped between all these structures, which is the likely cause of any warning on its trajectory's energy.", "known_errors": ["Against 15 barriers of small molecules on Ru, Rh, Ir and NiAl, derived from measurements (three are those of functionals that match molecular beams, one of them RPBE), the mean absolute error was 0.41 eV (46% of the mean size) in rev-vdW-DF2, 0.50 (55%) in r²SCAN+rVV10, 0.35 (39%) in optB88-vdW and 0.16 (18%) in RPBE. On average rev-vdW-DF2 put the 7 from the gas 0.56 eV (77%) too low, the 5 splittings on the surface 0.29 eV (31%) too low and the 3 recombinations 0.28 eV (22%) too high. In rev-vdW-DF2, 29 differences between them of over 0.2 eV (0.87 on average) were 58% off, and 86% had the right sign. So rev-vdW-DF2 missed our pass mark (0.2 eV and 25%, with differences under 50% off and 85% right in sign). RPBE met it. Trends between faces are barely tested. No measured case had a halogen, a precursor or a large ligand, or was on Mo or a silicide.", "A random 162 steps were searched again on PET-MAD alone, about three times as hard and from another seed. In rev-vdW-DF2 its top was over 0.1 eV lower (about 14% of a typical barrier) in 24, and that much higher in 11. Only 10 of the lower ones were converged saddles that lead to the products, and those were at most 0.5 eV lower.", "As a test of the program alone, VASP made r²SCAN+rVV10 single points on the same structures for 1099 steps of smaller fragments without spin. Its barriers differed from our DFT code's by a mean 0.004 eV (0.6% of their mean size), and by at most 0.03."], "outcome": "The top is a saddle that was converged on DFT's forces, with a negative curvature along its mode. DFT relaxations from its two sides gave the structures before and after it. Those could stop at 0.05 eV/Å, so either may be a shelf and no true minimum.", "top_above_the_reactants_eV": {"rev-vdW-DF2": 0.61, "r²SCAN+rVV10": 0.72, "optB88-vdW": 0.64, "RPBE": 0.67, "range": "0.11 eV, 17% of their mean size (0.11 eV without RPBE)"}, "reaction_energy_eV": {"rev-vdW-DF2": 0.3, "r²SCAN+rVV10": 0.36, "optB88-vdW": 0.3, "RPBE": 0.33, "range": "0.06 eV, 19% of their mean size (0.06 eV without RPBE)", "signs": "agree"}, "rates": {"about": "By transition-state theory, at kT/h over the highest in free energy of the top and the two sides, with no tunnelling, diffusion or count of equivalent paths. Where two fragments meet, a constant is per site, and is to be multiplied by both coverages. The adsorbate's atoms vibrate harmonically on a rigid slab, with imaginary modes and those under 50 cm⁻¹ raised to that, which understates the entropy of what is loosely bound.", "°C": [200, 300, 400], "forward": {"rev-vdW-DF2_zero_point_change_to_the_top_eV": -0.1, "rev-vdW-DF2_prefactor_over_the_top_at_300_°C_per_s": "2.3e+13", "log10_rate_constant_per_s": {"rev-vdW-DF2": [7.8, 8.8, 9.6], "r²SCAN+rVV10": [6.7, 7.9, 8.8], "optB88-vdW": [7.5, 8.6, 9.4], "RPBE": [7.2, 8.3, 9.2], "range": [1.1, 0.9, 0.8], "range_without_RPBE": [1.1, 0.9, 0.8]}}, "backward": {"rev-vdW-DF2_zero_point_change_to_the_top_eV": -0.05, "rev-vdW-DF2_prefactor_over_the_top_at_300_°C_per_s": "9.6e+12", "log10_rate_constant_per_s": {"rev-vdW-DF2": [10.1, 10.7, 11.0], "r²SCAN+rVV10": [9.7, 10.3, 10.7], "optB88-vdW": [9.8, 10.4, 10.8], "RPBE": [9.9, 10.4, 10.9], "range": [0.4, 0.4, 0.3], "range_without_RPBE": [0.4, 0.4, 0.3]}}}, "in_rev-vdW-DF2": {"apart": {"SiH3*": "Si to 2 Ru; H to 1 Ru", "H*": "H to 1 Ru", "SiH2*": "Si to 2 Ru and 2 Si"}, "along_the_path": {"before": {"eV_against_the_top_on_the_structures_mesh": -0.59, "parting_Si1–H2_Å": 1.72, "bonded": "Si to 2 Ru; H to 1 Ru"}, "top": {"eV_against_the_top_on_the_structures_mesh": 0.0, "parting_Si1–H2_Å": 3.53, "bonded": "Si to 2 Ru and 2 Si; H to 1 Ru"}, "after": {"eV_against_the_top_on_the_structures_mesh": -0.21, "parting_Si1–H2_Å": 4.48, "bonded": "Si to 2 Ru and 2 Si; H to 1 Ru"}}, "at_the_top": {"bonds_to_the_slab_Å": {"Si1–Ru(s)": [2.42, 2.5], "Si1–Si(s)": [2.9, 2.91], "H2–Ru(s)": [1.69]}, "own_bonds_Å": {"Si1–H3": 1.5, "Si1–H4": 1.5}, "bader_charge_e": 0.12, "bader_charges_e": {"Si1": 1.56, "H2": -0.15, "H3": -0.65, "H4": -0.65}, "work_function_eV": {"clean": 5.14, "with_it": 5.2}, "d_band_centre_of_the_bonded_atoms_when_clean_eV": -1.33, "largest_move_of_a_slab_atom_Å": 0.13, "wavenumbers_cm-1": "473i 94 165 213 314 399 485 535 954 1582 2078 2086", "structure_Å": "Si1 0.00 0.00 1.93; H2 2.15 2.71 1.27; H3 1.01 -0.63 2.85; H4 -0.94 0.74 2.83; Si(s) -1.63 1.35 -0.05; Si(s) 1.83 -1.11 -0.05; Ru(s) 0.91 1.25 -0.04; Ru(s) -0.77 -1.10 -0.09; Ru(s) 2.57 3.61 -0.11"}}, "run_times": ["a search for a fragment's poses with the learned potential PET-MAD (68 atoms): 108 s on 16 vCPUs (AMD EPYC).", "a search for a step's saddles with the learned potential PET-MAD (68 atoms): 1,573 s on 16 vCPUs (AMD EPYC).", "rev-vdW-DF2 search for a saddle and its ends in our DFT code, with the learned potential PET-MAD choosing the steps (68 atoms): 502 s on 16 vCPUs (AMD EPYC).", "rev-vdW-DF2 relaxation of a slab in our DFT code (64 atoms): 22 s on 16 vCPUs (AMD EPYC).", "rev-vdW-DF2 single point on a slab in our DFT code, with a search for lower electronic states, 3 runs (64 to 68 atoms): 13 to 206 s each on 16 vCPUs (AMD EPYC).", "r²SCAN+rVV10 single point on a slab in our DFT code, with a search for lower electronic states, 2 runs (64 to 68 atoms): 57 to 106 s each on 16 vCPUs (AMD EPYC).", "optB88-vdW single point on a slab in our DFT code, with a search for lower electronic states, 2 runs (64 to 68 atoms): 25 to 45 s each on 16 vCPUs (AMD EPYC).", "RPBE single point on a slab in our DFT code, with a search for lower electronic states, 2 runs (64 to 68 atoms): 15 to 33 s each on 16 vCPUs (AMD EPYC).", "searches for saddles and their ends with a learned potential, and not DFT (68 atoms): 13 s on one shared H100.", "rev-vdW-DF2 force constants of an adsorbate by finite differences in our DFT code (68 atoms): 284 s on 16 vCPUs (AMD EPYC)."]}